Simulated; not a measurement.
{"formula": "La5Cu2Bi", "space_group": "I4/mcm", "property": "plasma frequency and Fermi velocity", "method": {"name": "r²SCAN", "program": "The DFT code and BoltzTraP2 26.3.1", "known_error": "In our tests on 28 metals, its plasma frequencies missed the measured ones by 13% in the median and were mostly too high, most of all in the magnets Fe and FeSn, at 1.7 and 2.6 times the measured."}, "notes": ["BoltzTraP2 interpolated the bands from 728 irreducible k-points. The sums over the Fermi surface are at 300 K, without spin–orbit coupling. The plasma frequency is Drude's, unscreened. All electrons are taken to have one mean free path λ, which isn't calculated. Correlations that make electrons heavier are left out.", "These are the figures of the magnetic order that is given, and can change much with that order."], "caution": "The crystal's structure or ground state is in some doubt; see the notes after the results.", "structure": {"cell": {"a": 8.448, "c": 13.476}, "sites": [["La", "4c", 0, 0, 0], ["La", "16l", 0.1503, 0.6503, 0.1394], ["Cu", "8h", 0.3607, 0.8607, 0], ["Bi", "4a", 0, 0, 0.25]], "relaxed_in": "r²SCAN", "starting_structure": "a calculated one from the Alexandria database"}, "values": {"plasma_frequency_eV": 2.15, "rms_fermi_velocity_1e5_m_per_s": 2.47, "resistivity_times_mean_free_path_1e-16_ohm_m2": 28.0, "lowest_plasma_frequency_eV": 2.12, "highest_plasma_frequency_eV": 2.16, "resistivity_times_mean_free_path_along_best_axis_1e-16_ohm_m2": 27.9, "resistivity_times_mean_free_path_along_worst_axis_1e-16_ohm_m2": 28.0, "spin_polarisation_of_current_percent": -9}, "ground_state": {"method": "r²SCAN", "program": "dft", "energy_above_hull_meV_per_atom": 42, "magnetic_order": "ferromagnetic"}, "notes_on_the_results": {"notes": ["The plasma frequency is 2.16 eV in the ab plane and 2.12 along c, with a root mean square of 2.15.", "The resistivity times λ is 27.9 × 10⁻¹⁶ Ω m² in the ab plane and 28.0 along c, with a harmonic mean of 28.0.", "The mean plasma frequency is 1.45 eV for the majority spin and 1.59 eV for the minority spin, which add in squares. In these sums the two spins have 0.47 and 0.40 states per eV and atom, with root-mean-square velocities of 2.25 and 2.70 × 10⁵ m/s. With one relaxation time, the current's spin polarisation is 9%, in favour of the minority spin.", "The remaining notes are on the crystal's structure and ground state.", "DFT often gives a metal weak moments that the real one lacks, so this one's may not be real."]}, "run_times": {"this_property": ["r²SCAN single point with band energies, 10 runs (16 atoms, 200 k-points, spin-polarised): from 58 s (bands at 27 k-points) to 3.6 min (bands at 320 k-points) on 16 vCPUs (AMD EPYC), summing to 23 min.", "BoltzTraP2, band interpolation and Boltzmann transport, 5 runs (16 atoms): from 4 s (24 bands, 27 irreducible k-points) to 15 s (26 bands, 728 irreducible k-points) on 4 vCPUs (Intel Xeon), summing to 35 s.", "Together these used 6.2 vCPU-hours."]}}